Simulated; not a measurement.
{"formula": "Sr8Sn2Ge", "space_group": "C2/m", "property": "Bader charges", "method": {"name": "r²SCAN, with Bader's analysis of the density", "program": "our DFT code", "known_error": "In our tests on over 100 crystals, our DFT code's and VASP's mean charges of an element differed by 0.01 e in the median, and by about 0.3 e at most, in perchlorates, where our DFT code's match a calculation with all the electrons."}, "notes": ["Sites are numbered by element in the order of the structure's list, and are given only where an element's atoms differ by 0.05 e or more.", "A Bader charge is not an oxidation state: in a salt it's usually smaller, and in an alloy it also counts how the atoms share the space.", "Our own script averages the atoms' charges, and gives any maximum of the density on a bond between two like atoms of a non-metal or metalloid to those atoms.", "Electrons between the atoms, as in an electride, count as an atom's unless the density has a maximum there.", "The values leave out spin–orbit coupling."], "caution": "The crystal's structure or ground state is in some doubt; see the notes after the results.", "structure": {"cell": {"a": 21.747, "b": 5.48, "c": 7.578, "beta": 105.49}, "sites": [["Sr", "4i", 0.0907, 0, 0.4341], ["Sr", "4i", 0.1567, 0, 0.9789], ["Sr", "4i", 0.2777, 0, 0.6802], ["Sr", "4i", 0.4685, 0, 0.1962], ["Sn", "4i", 0.3202, 0, 0.2743], ["Ge", "2a", 0, 0, 0]], "relaxed_in": "r²SCAN", "starting_structure": "a calculated one from the Alexandria database"}, "values": {"mean_charges_e": {"Sr": 1.02, "Sn": -2.69, "Ge": -2.79}, "charges_of_unlike_sites_e": {"Sr1": 0.85, "Sr2": 1.15, "Sr3": 1.07, "Sr4": 1.02}, "mean_basin_volumes_Å3": {"Sr": 29.5, "Sn": 67.6, "Ge": 64.0}}, "ground_state": {"method": "r²SCAN", "program": "our DFT code", "energy_above_hull_meV_per_atom": 95, "magnetic_order": "ferromagnetic", "kind_of_order_is_decided_in_this_method": false}, "notes_on_the_results": {"notes": ["The remaining notes are on the crystal's structure and ground state.", "DFT often gives a metal weak moments that the real one lacks, so this one's may not be real."]}, "run_times": {"this_property": ["Our DFT code, r²SCAN single point with Bader charges (11 atoms, 225 k-points, spin-polarised): 18 min on 16 vCPUs (AMD EPYC)."]}}